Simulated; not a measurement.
{"formula": "Na2PbUTe4", "space_group": "P2/m", "property": "magnetic ground state among collinear orders", "method": {"name": "r²SCAN+rVV10", "program": "dft", "known_error": "On compounds of Ce, Yb and the actinides in our tests, it told rightly whether a magnet has a net moment or is an antiferromagnet in 29 of 41, and gave moments to 30 of 43 that have no magnetic order. Its competing phases and elements may have used any of our builds. Put on one zero, their energies agreed within 0.13 meV per atom in nine of ten, but about one magnetic run in fifty ended in another state."}, "notes": ["The moments are spins alone, and a site's is that within a sphere whose radius is about 0.4 of its atom's shortest bond.", "A label such as Te1 counts that element's sites, in the structure's order.", "The values with spin–orbit coupling rest on a further run, with no atom moved and the spins started along c. All the others leave it out. A small change in an actinide's spin doesn't show that the coupling matters little.", "A partly filled 5f shell has several states in r²SCAN, and a calculation can end in one that is up to 0.1 eV per atom above the lowest, with another gap and another ranking of the magnetic orders.", "The moments on uranium are the spins alone, without the orbital moment, which opposes the spin and is usually as large or larger. The real moments on uranium, and their order, may be quite different, or they may vanish.", "Without spin–orbit coupling, the gap in r²SCAN+rVV10 of a compound of Pb, Bi or Po can be far wider than the real one, as it is in PbTe and Bi₂Te₃."], "caution": "Some of these results are doubtful; see the notes after them.", "structure": {"cell": {"a": 7.761, "b": 4.522, "c": 7.886, "beta": 109.2}, "sites": [["Na", "1a", 0, 0, 0], ["Na", "1f", 0, 0.5, 0.5], ["Pb", "1e", 0.5, 0.5, 0], ["U", "1g", 0.5, 0, 0.5], ["Te", "2m", 0.2602, 0, 0.7352], ["Te", "2n", 0.262, 0.5, 0.2645]], "relaxed_in": "r²SCAN+rVV10", "starting_structure": "a calculated one from the Alexandria database"}, "values": {"magnetic_order": "antiferromagnetic", "kind_of_order_is_decided_in_this_method": true, "net_moment_μB_per_formula_unit": 0.0, "site_moments_μB": {"U": [2.18, -2.18], "Te1": [0.06, -0.06], "Te2": [0.05, -0.05]}, "with_spin_orbit": {"sizes_of_spin_moments_μB": {"U": 2.04}}, "without_it_on_the_same_k_points": {"sizes_of_spin_moments_μB": {"U": 2.17}}, "list_of_orders": [{"order": "the ground state's order (spins opposed in none of the U–U pairs at 4.52 Å, all at 7.76 Å and all at 7.89 Å)", "energy_meV_per_magnetic_atom": -26}, {"order": "spins opposed in none of the U–U pairs at 4.52 Å, none at 7.76 Å and all at 7.89 Å", "energy_meV_per_magnetic_atom": -25}, {"order": "spins opposed in all of the U–U pairs at 4.52 Å, none at 7.76 Å and all at 7.89 Å", "energy_meV_per_magnetic_atom": -19.4}, {"order": "spins opposed in all of the U–U pairs at 4.52 Å, all at 7.76 Å and all at 7.89 Å", "energy_meV_per_magnetic_atom": -18.6}, {"order": "parallel spins", "energy_meV_per_magnetic_atom": 0}]}, "ground_state": {"method": "r²SCAN+rVV10", "program": "dft", "energy_above_hull_meV_per_atom": 9}, "notes_on_the_results": {"notes": ["By their coarse meshes of k-points, the list's energies can be several meV off.", "Spins are parallel out to 4.52 Å, and opposed in all of the U–U pairs at 7.76 Å and in all at 7.89 Å. The spins form alternating (1 0 −1) layers, 6.4 Å apart.", "This is the lowest state found from nine collinear starts. The list's distances and energies, per U, are from rougher runs with fewer k-points, on the structure relaxed from parallel spins. With the full k-points, and relaxed only where that promised a gain, this state lies 2.3 meV per U below parallel spins. Relaxing this order promised next to no gain, so its structure is the one to which the parallel start relaxed. The list leaves out further states, from −18.0 up.", "The list's differences are far larger than the final runs', so its states probably have other fillings of the orbitals, and those differences aren't couplings of the spins."]}}